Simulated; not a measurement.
{"formula": "C4H8N2O3", "space_group": "P2_1", "property": "electric field gradients and quadrupole couplings", "method": {"name": "r²SCAN+rVV10", "program": "dft", "known_error": "In our tests on 74 crystals, 83 quadrupole couplings of various elements lay typically 10% from the measured ones, and within 25% four times in five, though small ones can be far off."}, "notes": ["The gradients are for atoms at rest. Vzz is the tensor's principal value of largest size. A coupling is the size of eQVzz/h, for the isotope's tabulated quadrupole moment Q (Stone, IAEA, INDC(NDS)-0833, 2021). A site's number counts its element's sites in the structure's order.", "Our tests had no ²H, and no ¹⁴N in a molecule. Where water or a CH₃, NH₃ or NH₄ group turns, a measured coupling is an average, and can be far smaller.", "The remaining notes are on the crystal's structure and ground state.", "In a crystal of molecules, the gap in r²SCAN+rVV10 was typically 35 to 45% narrower than by G₀W₀ in our tests."], "structure": {"cell": {"a": 5.038, "b": 6.543, "c": 8.015, "beta": 92.13}, "sites": [["C", "2a", 0.065, 0, 0.4807], ["C", "2a", 0.1741, 0.0417, 0.3079], ["C", "2a", 0.2577, 0.8409, 0.2268], ["C", "2a", 0.3246, 0.8736, 0.0464], ["H", "2a", 0.0178, 0.1145, 0.2312], ["H", "2a", 0.0689, 0.4051, 0.0192], ["H", "2a", 0.0903, 0.7353, 0.2332], ["H", "2a", 0.1518, 0.9458, 0.818], ["H", "2a", 0.3455, 0.311, 0.394], ["H", "2a", 0.429, 0.7746, 0.2943], ["H", "2a", 0.4328, 0.6164, 0.6223], ["H", "2a", 0.4441, 0.2442, 0.2057], ["O", "2a", 0.1834, 0.4753, 0.5174], ["O", "2a", 0.2264, 0.9886, 0.602], ["O", "2a", 0.4418, 0.3697, -0.0005], ["N", "2a", 0.1199, 0.9104, 0.9408], ["N", "2a", 0.4006, 0.186, 0.3216]], "relaxed_in": "r²SCAN+rVV10", "starting_structure": "a measured one from the Crystallography Open Database"}, "values": {"sites": {"C1": {"Vzz_1e21_V_per_m2": 3.66, "asymmetry": 0.19}, "C2": {"Vzz_1e21_V_per_m2": 3.07, "asymmetry": 0.3}, "C3": {"Vzz_1e21_V_per_m2": -1.28, "asymmetry": 0.8}, "C4": {"Vzz_1e21_V_per_m2": 3.94, "asymmetry": 0.37}, "H1": {"Vzz_1e21_V_per_m2": 2.65, "asymmetry": 0.05, "isotope": "2H", "quadrupole_coupling_size_MHz": 0.183, "highest_NQR_line_MHz": 0.139}, "H2": {"Vzz_1e21_V_per_m2": 3.27, "asymmetry": 0.17, "isotope": "2H", "quadrupole_coupling_size_MHz": 0.226, "highest_NQR_line_MHz": 0.179}, "H3": {"Vzz_1e21_V_per_m2": 2.69, "asymmetry": 0.03, "isotope": "2H", "quadrupole_coupling_size_MHz": 0.186, "highest_NQR_line_MHz": 0.141}, "H4": {"Vzz_1e21_V_per_m2": 2.73, "asymmetry": 0.18, "isotope": "2H", "quadrupole_coupling_size_MHz": 0.189, "highest_NQR_line_MHz": 0.15}, "H5": {"Vzz_1e21_V_per_m2": 2.25, "asymmetry": 0.02, "isotope": "2H", "quadrupole_coupling_size_MHz": 0.155, "highest_NQR_line_MHz": 0.117}, "H6": {"Vzz_1e21_V_per_m2": 2.65, "asymmetry": 0.04, "isotope": "2H", "quadrupole_coupling_size_MHz": 0.183, "highest_NQR_line_MHz": 0.139}, "H7": {"Vzz_1e21_V_per_m2": 2.4, "asymmetry": 0.05, "isotope": "2H", "quadrupole_coupling_size_MHz": 0.166, "highest_NQR_line_MHz": 0.126}, "H8": {"Vzz_1e21_V_per_m2": 2.67, "asymmetry": 0.05, "isotope": "2H", "quadrupole_coupling_size_MHz": 0.184, "highest_NQR_line_MHz": 0.141}, "O1": {"Vzz_1e21_V_per_m2": -12.4, "asymmetry": 0.63, "isotope": "17O", "quadrupole_coupling_size_MHz": 7.7, "highest_NQR_line_MHz": 2.17}, "O2": {"Vzz_1e21_V_per_m2": -12.9, "asymmetry": 0.42, "isotope": "17O", "quadrupole_coupling_size_MHz": 7.99, "highest_NQR_line_MHz": 2.32}, "O3": {"Vzz_1e21_V_per_m2": -14.1, "asymmetry": 0.46, "isotope": "17O", "quadrupole_coupling_size_MHz": 8.74, "highest_NQR_line_MHz": 2.52}, "N1": {"Vzz_1e21_V_per_m2": -5.72, "asymmetry": 0.35, "Vzz_axis": "at 90° to the line to its nearest atom, an H", "isotope": "14N", "quadrupole_coupling_size_MHz": 2.83, "highest_NQR_line_MHz": 2.37}, "N2": {"Vzz_1e21_V_per_m2": 2.76, "asymmetry": 0.45, "Vzz_axis": "towards a neighbouring C", "isotope": "14N", "quadrupole_coupling_size_MHz": 1.37, "highest_NQR_line_MHz": 1.18}}}, "ground_state": {"method": "r²SCAN+rVV10", "program": "dft", "energy_above_hull_meV_per_atom": 95, "magnetic_order": "none"}, "notes_on_the_results": {"notes": ["By Löwdin's projections, N1's p orbital along the axis of Vzz holds 1.62 electrons, and the two across it 1.31 each on average; N2's p orbital along the axis of Vzz holds 1.26 electrons, and the two across it 1.42 each on average. These counts move charge from anions to cations, so they compare only between sites with like neighbours, and to about 0.03 electron. In our tests such counts followed large changes of a gradient, but not always those of about 10%."]}, "run_times": {"this_property": ["r²SCAN+rVV10 single point with electric field gradients (34 atoms, 144 k-points): 10 s on 16 vCPUs (AMD EPYC).", "r²SCAN+rVV10 single point (34 atoms, 144 k-points): 12 s on 16 vCPUs (AMD EPYC).", "Together these used 5.9 vCPU-minutes."]}}